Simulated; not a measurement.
{"formula": "Sc6GeS3", "space_group": "P2_1/m", "property": "plasma frequency and Fermi velocity", "method": {"name": "r²SCAN", "program": "The DFT code and BoltzTraP2 26.3.1", "known_error": "In our tests on 28 metals, its plasma frequencies missed the measured ones by 13% in the median and were mostly too high, most of all in the magnets Fe and FeSn, at 1.7 and 2.6 times the measured."}, "notes": ["BoltzTraP2 interpolated the bands from 1055 irreducible k-points. The sums over the Fermi surface are at 300 K, without spin–orbit coupling. The plasma frequency is Drude's, unscreened. All electrons are taken to have one mean free path λ, which isn't calculated. Correlations that make electrons heavier are left out."], "values": {"plasma_frequency_eV": 1.86, "rms_fermi_velocity_1e5_m_per_s": 1.94, "resistivity_times_mean_free_path_1e-16_ohm_m2": 29.7, "lowest_plasma_frequency_eV": 1.73, "highest_plasma_frequency_eV": 1.94, "resistivity_times_mean_free_path_along_best_axis_1e-16_ohm_m2": 27.8, "resistivity_times_mean_free_path_along_worst_axis_1e-16_ohm_m2": 33.5}, "structure": {"cell": {"a": 10.771, "b": 3.703, "c": 10.972, "beta": 114.98}, "sites": [["Sc", "2e", 0.0428, 0.25, 0.4069], ["Sc", "2e", 0.2564, 0.25, 0.7676], ["Sc", "2e", 0.4133, 0.25, 0.5754], ["Sc", "2e", 0.4536, 0.25, 0.1286], ["Sc", "2e", 0.7768, 0.25, 0.719], ["Sc", "2e", 0.9078, 0.25, 0.0626], ["Ge", "2e", 0.7779, 0.25, 0.4327], ["S", "2e", 0.0268, 0.25, 0.7686], ["S", "2e", 0.4039, 0.25, 0.3386], ["S", "2e", 0.6576, 0.25, 0.0499]], "relaxed_in": "r²SCAN", "starting_structure": "a calculated one from the Alexandria database"}, "ground_state": {"method": "r²SCAN", "program": "dft", "energy_above_hull_meV_per_atom": 57, "magnetic_order": "none"}, "notes_on_the_results": {"notes": ["The plasma frequency is 1.94 eV along b, 1.91 at 9° from [101] and 1.73 at 8° from [10−1], with a root mean square of 1.86. On their own k-mesh, these sums have 0.70 states per eV and atom at the Fermi level.", "The resistivity times λ is 27.8 × 10⁻¹⁶ Ω m² along b, 28.5 at 2° from [101] and 33.5 along [10−1], with a harmonic mean of 29.7."]}, "run_times": {"this_property": ["r²SCAN single point with band energies, 7 runs (20 atoms, 140 k-points): from 22 s (bands at 59 k-points) to 1.9 min (bands at 1,055 k-points) on 16 vCPUs (AMD EPYC), summing to 6.5 min.", "BoltzTraP2, band interpolation and Boltzmann transport, 4 runs (20 atoms, 9 bands): from 3 s (59 irreducible k-points) to 7 s (1,055 irreducible k-points) on 4 vCPUs (Intel Xeon), summing to 16 s.", "Together these used 1.8 vCPU-hours."]}}